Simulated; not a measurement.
{"formula": "YAlSn2", "space_group": "P4/mmm", "property": "electric field gradients and quadrupole couplings", "method": {"name": "r²SCAN", "program": "dft", "known_error": "In our tests on 74 crystals, 83 quadrupole couplings of various elements lay typically 10% from the measured ones, and within 25% four times in five, though small ones can be far off."}, "notes": ["The gradients are for atoms at rest. Vzz is the tensor's principal value of largest size. A coupling is the size of eQVzz/h, for the isotope's tabulated quadrupole moment Q (Stone, IAEA, INDC(NDS)-0833, 2021).", "Spin–orbit coupling is left out, which can move the gradients at and beside Sn. In our tests it moved some heavy elements' by next to nothing, and Bi's in Bi₂Se₃ by over half."], "caution": "Some of these results are doubtful; see the notes after them.", "values": {"sites": {"Y": {"Vzz_1e21_V_per_m2": 0.09, "asymmetry": 0.0}, "Al": {"Vzz_1e21_V_per_m2": 1.79, "asymmetry": 0.0, "Vzz_axis": "along c", "isotope": "27Al", "quadrupole_coupling_size_MHz": 6.35, "highest_NQR_line_MHz": 1.9}, "Sn": {"Vzz_1e21_V_per_m2": 16.7, "asymmetry": 0.46}}}, "structure": {"cell": {"a": 4.607, "c": 4.46}, "sites": [["Y", "1a", 0, 0, 0], ["Al", "1c", 0.5, 0.5, 0], ["Sn", "2e", 0, 0.5, 0.5]], "relaxed_in": "r²SCAN", "starting_structure": "a calculated one from the Alexandria database"}, "ground_state": {"method": "r²SCAN", "program": "dft", "energy_above_hull_meV_per_atom": 101, "magnetic_order": "none"}, "notes_on_the_results": {"notes": ["By Löwdin's projections, Al's p orbital along the axis of Vzz holds 0.57 electrons, and the two across it 0.71 each on average. These counts move charge from anions to cations, so they compare only between sites with like neighbours, and to about 0.03 electron. In our tests an imbalance of under 0.2 electron followed the gradient poorly.", "At Y and Sn, a coarser mesh of k-points may change the gradient by up to a quarter, or by 0.04 × 10²¹ V/m² where it is small."]}, "run_times": {"this_property": ["r²SCAN single point with electric field gradients (4 atoms, 10,404 k-points): 17 s on 16 vCPUs (Intel Xeon).", "r²SCAN single point with electric field gradients (4 atoms, 4,056 k-points): 34 s on 4 vCPUs (Intel Xeon).", "r²SCAN single point (4 atoms, 2,304 k-points): 31 s on 4 vCPUs (Intel Xeon).", "Together these used 8.9 vCPU-minutes."]}}